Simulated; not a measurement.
{"formula": "CsSrInBr6", "space_group": "P312", "property": "relaxed structure and formation energy", "method": {"name": "r²SCAN+rVV10", "program": "dft"}, "notes": ["A learned potential took the relaxation's first steps, and DFT finished it. No distortion of lower symmetry was looked for, except any that an order of spins or orbitals brings, so the crystal may be unstable against one.", "The hull is built from a list of measured and predicted phases of these elements, in the same method. Most of those were relaxed by a learned potential and then loosely by DFT, which in a few left the potential's cell as it was.", "The formation energy is relative to bcc Cs, fcc Sr (ferromagnetic in r²SCAN+rVV10, unlike the real metal; the moments lower that metal by about 8 meV per Sr atom), fcc In and solid Br₂.", "Our list of phases has no other structure of this formula, so none was compared.", "The gap of a halide in r²SCAN+rVV10 is typically 25 to 35% too narrow, by our tests."], "structure": {"cell": {"a": 7.486, "c": 7.654}, "sites": [["Cs", "1a", 0, 0, 0], ["Sr", "1d", "1/3", "2/3", 0.5], ["In", "1f", "2/3", "1/3", 0.5], ["Br", "6l", 0.3862, 0.0343, 0.7088]], "relaxed_in": "r²SCAN+rVV10", "before_relaxation": {"source": "a calculated one from the Alexandria database", "space_group": "P312", "cell": {"a": 7.62, "c": 7.938}, "sites": [["Cs", "1a", 0, 0, 0], ["Sr", "1d", "1/3", "2/3", 0.5], ["In", "1f", "2/3", "1/3", 0.5], ["Br", "6l", 0.3878, 0.0334, 0.703]]}}, "values": {"formation_energy_eV_per_atom": -1.68, "energy_above_hull_meV_per_atom": 74, "cohesive_energy_eV_per_atom": 3.26, "band_gap_eV": 3.38, "gap_is_direct": false, "least_direct_gap_eV": 3.44, "density_g_per_cm3": 3.64, "volume_Å3_per_atom": 41.27, "magnetic_order": "none", "dimensions_of_bonding": 3, "is_polar": false, "nearest_neighbours_Å": {"In–Br": 2.7, "Sr–Br": 3.03, "Cs–Br": 3.56}, "neighbours": {"Cs": "6 Br at 3.56 Å [CsBr₆ octahedron, angles 85 to 100°]", "Sr": "6 Br at 3.03 Å [SrBr₆ octahedron, angles 76 to 95°]", "In": "6 Br at 2.70 Å [InBr₆ octahedron, angles 88 to 95°]", "Br": "1 In at 2.70 Å, 1 Sr at 3.03 Å and 1 Cs at 3.56 Å"}, "lowest_mixture_of_other_formulas": [{"formula": "Cs3In2Br9", "space_group": "P6_3/mmc", "share_of_atoms": 0.518, "formation_energy_eV_per_atom": -1.537, "structure_is_from": "Alexandria"}, {"formula": "SrBr2", "space_group": "P4/n", "share_of_atoms": 0.333, "formation_energy_eV_per_atom": -2.424, "structure_is_from": "the Materials Project"}, {"formula": "InBr3", "space_group": "C2/m", "share_of_atoms": 0.148, "formation_energy_eV_per_atom": -1.007, "structure_is_from": "the Materials Project"}], "energy_above_that_mixture_meV_per_atom": 74}, "notes_on_the_results": {"notes": ["Through its 6 Br, Sr shares edges with 3 In. Through its 6 Br, In shares edges with 3 Sr. That count leaves out Cs.", "No moments survive from a start with parallel spins.", "The band gap is indirect, from a point near k = (0.37, 0.27, 0.17) to Γ. The least direct gap lies at Γ. Here k is in the reciprocal axes of the conventional cell."], "on_the_method": {"known_error": "On compounds with a large volume per atom in our tests, it missed measured formation enthalpies by 0.06 eV per atom and volumes by 1.7% on average. Its competing phases and elements may have used any of our builds. Put on one zero, their energies agreed within 0.13 meV per atom in nine of ten, but about one magnetic run in fifty ended in another state."}}, "run_times": {"relaxation_and_ground_state": ["The learned potential PET-MAD, first guess at the structure, which DFT may not use (9 atoms): 11 s on 4 vCPUs (AMD EPYC).", "r²SCAN+rVV10 single point (9 atoms, 3×3×3 k-mesh, spin-polarised): 16 s on 4 vCPUs (Intel Xeon).", "r²SCAN+rVV10 relaxation (9 atoms, 3×3×3 k-mesh, 7 steps): 29 s on 4 vCPUs (Intel Xeon).", "r²SCAN+rVV10 relaxation (9 atoms, 5×5×5 k-mesh, 2 steps): 7 s on 16 vCPUs (Intel Xeon).", "r²SCAN+rVV10 single point with band energies, 2 runs (9 atoms, 3×3×3 k-mesh): 22 s (bands at 19 k-points) and 30 s (bands at 39 k-points) on 4 vCPUs (Intel Xeon).", "Together these used 9.1 vCPU-minutes."]}}